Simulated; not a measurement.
{"material": "amorphous Sn₅₂Ga₄₀Zn₈ oxide", "family": "amorphous oxide semiconductors", "design": {"base": "Sn", "second": "Zn", "second_percent": 8, "third": "Ga", "third_percent": 40, "fourth": null, "fourth_percent": 0}, "nominal_atomic_percent": {"Ga": 14.71, "O": 63.24, "Sn": 19.12, "Zn": 2.94}, "method": "One cell of this glass, which learned potentials quenched from the melt and DFT then relaxed. One cell's values scatter about the glass's. Springs kept the hot anions from pairing. So fast a quench leaves more disorder than a real glass has, and the composition may really crystallise or unmix. VASP then calculated the cells in r²SCAN+rVV10 at one k-point, without spin. A cell counts as relaxed if no force is over 0.15 eV/Å. A learned potential proposes how the ions follow a strain or a field, and directions in which it slides are pinned. That can leave one cell's modulus a fifth too high. The moduli are Voigt's averages, an upper bound. Neighbours are counted within 1.32 times the cation's usual distance to its three nearest anions, and their means are over the cations. The mean bond length averages each kind of bond's median. The formation energy is from the elements' crystals and molecules, whose runs had their own cutoff and k-meshes, with no correction. The electrons' responses are plain r²SCAN's. ε∞ is from our DFT code, by perturbation theory on a 3×3×3 mesh, with the cells as VASP had relaxed them. The ions' part of κ is VASP's, with Born charges from a finite field at one k-point. The spectrum is VASP's, of independent electrons on a 3×3×3 mesh, with the empty bands raised by HSE06's shift. Tauc's line is fitted where α is 30,000 to 200,000 per cm, and no gap is given where it ends well below the cells' lowest transitions. The index is at 633 nm, from our DFT code's ε∞, with that spectrum's dispersion.", "check_against_measurements": {"summary": "Against measurements on dense films and bulk glasses of oxides and oxynitrides, this method's mean error, and its root-mean-square error in a change, were: density 1% low and 5% (45 cases); Young's modulus 18% low and 21% (29 cases); index 1% high and 3% (34 cases); dielectric constant κ 3% low and 37% (76 cases); Tauc gap 13% low and 23% (31 cases, and 1 with no value). Over amorphous materials of all sorts, they were 1% high and 2% for 50 bond lengths, and 1% high and 13% for 53 coordination numbers. No formation energy or thermal conductivity was compared. Those cases had ε∞ from VASP's finite field at one k-point, so the index and κ with our DFT code's ε∞ haven't been compared with measurements.", "properties": {"density": {"bar": "met", "least_change_taken_as_resolved": "12%"}, "Young's modulus": {"bar": "missed, with an error in a change of 21% (23% among films), against a bar of 11% and 64% for predicting no change", "least_change_taken_as_resolved": "26%"}, "refractive index": {"bar": "missed, with an error in a change of 4.1% among films, against a bar of 3.5% and 19% for predicting no change", "least_change_taken_as_resolved": "7%"}, "dielectric constant κ": {"bar": "missed, with an error in a change of 37% (45% among films), against a bar of 15% and 90% for predicting no change", "least_change_taken_as_resolved": "57%"}, "mean bond length": {"bar": "missed, with an error in a change of 2.7% among films, against a bar of 2% and 22% for predicting no change", "least_change_taken_as_resolved": "4%"}, "mean coordination number": {"bar": "missed, with an error in a change of 13% (15% among films), against a bar of 10% and 69% for predicting no change", "least_change_taken_as_resolved": "17%"}}}, "atoms_in_the_cell": {"Ga": 14, "O": 62, "Sn": 19, "Zn": 3}, "density_g_per_cm3": 6.264, "youngs_modulus_gpa": 143.597, "mean_coordination": 5.361, "mean_bond_length_angstrom": 2.012, "formation_energy_ev_per_atom": -1.839, "static_dielectric_constant": 13.668, "refractive_index": 2.087, "bulk_modulus_gpa": 130.288, "shear_modulus_gpa": 54.545, "electronic_dielectric_constant": 4.174, "hse06_gap_between_levels_at_gamma_ev": 2.383, "failures": [], "structure_from_the_learned_potential": {"cubic_cell_side_angstrom": 10.543, "positions_angstrom": {"Ga": [[7.122, 9.932, 8.008], [9.041, 9.962, 0.03], [2.469, 2.908, 4.018], [4.767, 7.698, 1.129], [2.337, 7.428, 9.261], [4.154, 6.407, 3.755], [1.877, 4.191, 8.602], [7.316, 2.311, 9.938], [0.719, 5.485, 5.961], [10.211, 8.043, 7.644], [10.361, 3.434, 0.513], [9.941, 6.805, 0.009], [6.835, 7.664, 9.915], [10.319, 8.493, 4.684]], "O": [[5.578, 6.416, 10.389], [4.918, 5.719, 7.523], [0.516, 7.714, 9.254], [8.676, 2.892, 1.084], [5.774, 3.469, 5.985], [10.462, 0.257, 9.644], [9.954, 5.051, 9.85], [0.617, 4.661, 1.734], [8.761, 3.71, 6.097], [5.709, 9.027, 0.102], [6.535, 9.669, 3.431], [2.67, 7.445, 4.075], [2.512, 0.361, 8.625], [8.231, 1.959, 4.17], [9.513, 10.236, 4.591], [6.007, 2.718, 8.667], [2.416, 5.986, 6.561], [0.507, 7.246, 1.506], [6.191, 3.697, 2.869], [4.305, 3.952, 0.321], [0.874, 4.05, 4.687], [6.997, 4.2, 10.331], [9.054, 9.445, 7.754], [7.025, 5.932, 5.013], [6.555, 8.187, 8.188], [0.535, 4.143, 7.391], [7.394, 8.516, 5.699], [1.361, 9.977, 1.189], [4.002, 1.403, 3.259], [5.755, 0.663, 5.344], [9.812, 6.342, 7.03], [4.861, 7.45, 5.396], [8.696, 4.534, 3.381], [1.013, 9.264, 3.549], [3.35, 8.301, 8.019], [7.771, 0.871, 6.887], [0.315, 1.397, 6.674], [5.717, 6.846, 2.666], [2.87, 3.266, 2.246], [8.966, 2.727, 8.857], [0.844, 8.555, 6.304], [8.61, 6.143, 1.34], [7.384, 5.605, 8.126], [3.212, 9.964, 5.535], [3.567, 3.685, 8.15], [3.691, 0.911, 0.308], [3.164, 8.383, 0.083], [6.368, 1.643, 0.986], [4.019, 9.055, 2.46], [7.84, 0.412, 9.518], [8.599, 8.169, 10.269], [0.946, 1.621, 3.968], [2.347, 5.646, 9.724], [2.996, 2.539, 5.763], [1.469, 3.117, 10.051], [8.968, 7.779, 3.415], [5.385, 0.062, 8.068], [0.252, 6.616, 4.56], [3.793, 4.711, 4.334], [3.313, 6.455, 1.843], [0.515, 1.817, 1.306], [8.956, 10.461, 1.787]], "Sn": [[10.021, 6.017, 2.861], [4.583, 2.295, 1.559], [7.208, 3.889, 4.698], [4.558, 10.235, 4.043], [3.922, 4.35, 6.281], [9.498, 0.932, 8.025], [6.419, 6.832, 6.733], [9.13, 4.628, 8.011], [5.379, 4.595, 9.187], [0.196, 0.307, 2.657], [4.166, 9.902, 9.443], [10.161, 2.556, 5.162], [7.063, 7.71, 3.859], [2.133, 8.324, 2.169], [1.689, 0.996, 10.406], [2.544, 4.779, 1.012], [7.529, 4.505, 1.628], [7.615, 0.027, 5.013], [2.879, 8.004, 6.035]], "Zn": [[2.38, 0.884, 6.685], [7.83, 1.463, 2.229], [5.731, 1.765, 7.014]]}}, "structure_relaxed_by_dft": {"cubic_cell_side_angstrom": 10.542, "positions_angstrom": {"Ga": [[7.118, 9.943, 8.024], [9.046, 9.959, 0.034], [2.446, 2.927, 4.025], [4.768, 7.695, 1.122], [2.344, 7.421, 9.253], [4.155, 6.396, 3.737], [1.876, 4.191, 8.595], [7.319, 2.32, 9.948], [0.721, 5.487, 5.959], [10.213, 8.046, 7.644], [10.347, 3.434, 0.507], [9.943, 6.807, 0.008], [6.834, 7.648, 9.9], [10.324, 8.495, 4.687]], "O": [[5.555, 6.415, 10.378], [4.932, 5.71, 7.518], [0.519, 7.719, 9.256], [8.653, 2.897, 1.079], [5.77, 3.469, 5.975], [10.467, 0.261, 9.644], [9.964, 5.051, 9.841], [0.609, 4.663, 1.732], [8.754, 3.702, 6.105], [5.714, 9.027, 0.092], [6.537, 9.654, 3.427], [2.676, 7.449, 4.076], [2.503, 0.367, 8.624], [8.226, 1.958, 4.171], [9.517, 10.242, 4.589], [6.02, 2.729, 8.661], [2.42, 5.985, 6.574], [0.515, 7.244, 1.509], [6.172, 3.693, 2.871], [4.302, 3.95, 0.331], [0.854, 4.051, 4.675], [6.996, 4.223, 10.326], [9.052, 9.45, 7.758], [7.025, 5.923, 5.012], [6.539, 8.194, 8.179], [0.531, 4.133, 7.383], [7.42, 8.509, 5.699], [1.371, 9.983, 1.19], [4.011, 1.392, 3.261], [5.758, 0.658, 5.343], [9.817, 6.341, 7.024], [4.875, 7.452, 5.389], [8.691, 4.534, 3.379], [1.017, 9.266, 3.545], [3.361, 8.305, 8.014], [7.772, 0.875, 6.885], [0.314, 1.395, 6.676], [5.735, 6.826, 2.652], [2.858, 3.26, 2.249], [8.98, 2.732, 8.866], [0.853, 8.557, 6.305], [8.609, 6.145, 1.337], [7.404, 5.638, 8.13], [3.216, 9.964, 5.534], [3.575, 3.683, 8.157], [3.69, 0.924, 0.311], [3.161, 8.383, 0.083], [6.36, 1.636, 0.987], [4.023, 9.043, 2.459], [7.84, 0.423, 9.529], [8.597, 8.167, 10.264], [0.952, 1.613, 3.98], [2.354, 5.64, 9.726], [2.982, 2.549, 5.773], [1.468, 3.113, 10.051], [8.966, 7.772, 3.412], [5.378, 0.074, 8.074], [0.271, 6.618, 4.551], [3.772, 4.707, 4.335], [3.31, 6.447, 1.845], [0.501, 1.82, 1.317], [8.96, 10.455, 1.796]], "Sn": [[10.019, 6.013, 2.861], [4.586, 2.3, 1.575], [7.211, 3.879, 4.695], [4.564, 10.226, 4.043], [3.927, 4.347, 6.282], [9.495, 0.934, 8.029], [6.427, 6.832, 6.732], [9.128, 4.628, 8.009], [5.361, 4.588, 9.195], [0.201, 0.311, 2.66], [4.16, 9.913, 9.445], [10.155, 2.547, 5.166], [7.065, 7.701, 3.861], [2.133, 8.326, 2.164], [1.688, 1.004, 10.411], [2.536, 4.774, 1.018], [7.508, 4.519, 1.632], [7.617, 0.017, 5.016], [2.889, 8.006, 6.033]], "Zn": [[2.374, 0.88, 6.679], [7.825, 1.45, 2.227], [5.731, 1.765, 7.013]]}}, "run_times": ["r²SCAN response to a field in our DFT code, 4 runs (98 to 103 atoms): 26 to 42 s each on one H100."]}